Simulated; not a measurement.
{"formula": "TiTaO4", "space_group": "P2_1/c", "property": "effective masses", "method": {"name": "r²SCAN+U without spin–orbit coupling or phonons, as the bare bands' conductivity masses, averaged over each edge's carriers at 300 K", "program": "The DFT code and BoltzTraP2 26.3.1"}, "notes": ["A carrier's mass is the harmonic mean over directions.", "The distance to the next band is the least at one k-point, among the states within 0.1 eV of the edge.", "Spin–orbit coupling on its heavy atoms can change the masses markedly.", "The moments are held in their order, which a real crystal may have lost at 300 K. Another order, even of nearly the same energy, can halve or double a heavy mass.", "Values are capped at 50 mₑ. A heavier mass is only rough, and the interpolation's noise can make it far too light.", "These masses can depend strongly on the U, and with the same U two codes differed by a quarter in one of our tests. Real carriers in such a crystal may hop as small polarons, which are left out.", "The remaining notes are on the crystal's structure and ground state.", "r²SCAN+U can choose the wrong magnetic order, or give one to a crystal that really has none.", "A U can give moments to a compound with one d electron that really has none, as it does the metal SrVO₃, and VO₂, whose ions really pair."], "caution": "Some of these results are doubtful; see the notes after them.", "values": {"electron_mass_mₑ": 0.81, "electron_masses_by_direction_mₑ": {"along c": 0.4, "along b": 0.89, "normal to the bc plane": 13}, "electron_density_of_states_mass_mₑ": 1.4, "effective_density_of_conduction_states_at_300_K_per_cm3": 4.2e+19, "distance_to_the_next_conduction_band_of_its_spin_eV": 0.01, "hole_mass_mₑ": 7.3, "hole_masses_by_direction_mₑ": {"along c": 4.7, "along b": 5.3, "normal to the bc plane": "over 50"}, "hole_density_of_states_mass_mₑ": 20, "effective_density_of_valence_states_at_300_K_per_cm3": 2.2e+21, "distance_to_the_next_valence_band_of_its_spin_eV": 0.0}, "structure": {"cell": {"a": 5.619, "b": 4.714, "c": 5.643, "beta": 113.39}, "sites": [["Ti", "2a", 0, 0, 0], ["Ta", "2d", 0.5, 0, 0.5], ["O", "4e", 0.1637, 0.1968, 0.366], ["O", "4e", 0.3587, 0.7078, 0.6668]], "relaxed_in": "r²SCAN+U (U = 1.4 eV on Ti)", "starting_structure": "a calculated one from the Alexandria database"}, "ground_state": {"method": "r²SCAN+U", "program": "dft", "energy_above_hull_meV_per_atom": 0, "magnetic_order": "antiferromagnetic"}, "notes_on_the_results": {"notes": ["Holes: 4.68 mₑ along c, 5.27 along b and 130 normal to the bc plane, with a harmonic mean of 7.30. Their density-of-states mass, with all bands and valleys, is 19.7 mₑ. At the edge's own wavevector, the next band of its spin lies 0.04 eV lower. Among the states within 0.1 eV of the edge, that vertical distance falls to zero.", "The gap of these bands, 0.97 eV, is well under HSE06's, 1.76, but HSE06 can overstate the gaps of such compounds, so either may be the nearer.", "The magnetic cell is twice as large as the crystal's primitive cell. That folds the bands, so the next band can be the same one, brought from another wavevector."], "on_the_method": {"known_error": "We have no test on magnets or on bands as narrow as its holes', whose masses depend strongly on the functional and the U, and whose real carriers often hop as small polarons."}}, "run_times": {"this_property": ["r²SCAN+U single point with band energies, 6 runs (24 atoms, 128 k-points, spin-polarised): from 19 s (bands at 1 k-point) to 1.8 min (bands at 255 k-points) on 16 vCPUs (AMD EPYC), summing to 7.0 min.", "BoltzTraP2, band interpolation and Boltzmann transport (24 atoms, 10 bands, 578 irreducible k-points): 7 s on 4 vCPUs (AMD EPYC).", "Together these used 1.9 vCPU-hours."]}}